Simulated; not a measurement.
{"formula": "K2InGaF6", "space_group": "R-3", "property": "effective masses", "method": {"name": "r²SCAN without spin–orbit coupling or phonons, as the bare bands' conductivity masses, averaged over each edge's carriers at 300 K", "program": "The DFT code and BoltzTraP2 26.3.1", "known_error": "In our tests against HSE06 with spin–orbit coupling, r²SCAN's mean masses were 8% off for the electrons of 12 semiconductors and 13% off for the holes of nine, which were mostly too light."}, "notes": ["A carrier's mass is the harmonic mean over directions.", "The distance to the next band is the least at one k-point, among the states within 0.1 eV of the edge.", "Spin–orbit coupling on its heavy atoms can change the masses markedly.", "Coordinates of k are in the reciprocal axes of the conventional cell.", "The remaining notes are on the crystal's structure and ground state.", "The gap of a halide in r²SCAN is typically 25 to 35% too narrow, by our tests."], "structure": {"cell": {"a": 6.357, "c": 14.447}, "sites": [["K", "6c", 0, 0, 0.2606], ["In", "3a", 0, 0, 0], ["Ga", "3b", 0, 0, 0.5], ["F", "18f", 0.0415, 0.2622, 0.5764]], "relaxed_in": "r²SCAN", "starting_structure": "a calculated one from the Alexandria database"}, "values": {"electron_mass_mₑ": 1.1, "electron_masses_by_direction_mₑ": {"in the ab plane": 0.94, "along c": 1.6}, "electron_density_of_states_mass_mₑ": 1.1, "effective_density_of_conduction_states_at_300_K_per_cm3": 2.9e+19, "conduction_bottom_at": "zone-boundary point k = (0, 0, 1.5)", "distance_to_the_next_conduction_band_eV": 1.64, "hole_mass_mₑ": 2.9, "hole_masses_by_direction_mₑ": {"in the ab plane": 2.8, "along c": 3.3}, "hole_density_of_states_mass_mₑ": 10, "effective_density_of_valence_states_at_300_K_per_cm3": 8.4e+20, "valence_top_at": "zone-boundary point k = (0, 0.5, 1)", "distance_to_the_next_valence_band_eV": 2.89}, "ground_state": {"method": "r²SCAN", "program": "dft", "energy_above_hull_meV_per_atom": 66, "magnetic_order": "none"}, "run_times": {"this_property": ["r²SCAN single point with band energies (10 atoms, 4×4×4 k-mesh, bands at 60 k-points): 13 s on 4 vCPUs (Intel Xeon).", "r²SCAN single point with band energies, 4 runs (10 atoms, 4×4×4 k-mesh): from 10 s (bands at 287 k-points) to 19 s (bands at 266 k-points) on 16 vCPUs (Intel Xeon), summing to 52 s.", "BoltzTraP2, band interpolation and Boltzmann transport (10 atoms, 2 bands, 573 irreducible k-points): 7 s on 4 vCPUs (Intel Xeon).", "Together these used 15 vCPU-minutes."]}}